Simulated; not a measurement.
{"formula": "Ca2RhSnO6", "space_group": "P2_1/c", "property": "magnetic ground state among collinear orders", "method": {"name": "r²SCAN", "program": "dft", "known_error": "On insulators without a U in our tests, it told rightly whether a magnet has a net moment or is an antiferromagnet in 124 of 135, missed measured ordered moments by 0.4 μB on average, and gave an order to 9 of 22 that really have none. Its competing phases and elements may have used any of our builds. Put on one zero, their energies agreed within 0.13 meV per atom in nine of ten, but about one magnetic run in fifty ended in another state."}, "notes": ["The moments are spins alone, and a site's is that within a sphere whose radius is about 0.4 of its atom's shortest bond. That holds only a third to three quarters of a 4d or 5d ion's spin.", "A label such as O2 counts that element's sites, in the structure's order.", "The values with spin–orbit coupling rest on a further run, with no atom moved and the spins started along c. All the others leave it out.", "The magnetic orders were compared without spin–orbit coupling, which is strong on Rh, and can change which is lowest."], "caution": "Some of these results are doubtful; see the notes after them.", "values": {"magnetic_order": "antiferromagnetic", "kind_of_order_is_decided_in_this_method": true, "net_moment_μB_per_formula_unit": 0.0, "site_moments_μB": {"Rh": [0.5, -0.5], "O2": [0.07, -0.07], "O3": [0.06, -0.06]}, "with_spin_orbit": {"sizes_of_spin_moments_μB": {"Rh": 0.49}}, "without_it_on_the_same_k_points": {"sizes_of_spin_moments_μB": {"Rh": 0.49}}, "list_of_orders": [{"order": "the ground state's order (spins opposed in all of the Rh–Rh pairs at 5.42 Å, none at 5.49 Å, all at 5.53 Å and none at 5.65 Å)", "energy_meV_per_magnetic_atom": -6.2}, {"order": "spins opposed in all of the Rh–Rh pairs at 5.42 Å, half at 5.49 Å, half at 5.53 Å and none at 5.65 Å", "energy_meV_per_magnetic_atom": -0.6}, {"order": "spins opposed in none of the Rh–Rh pairs at 5.42 Å, half at 5.49 Å, half at 5.53 Å and all at 5.65 Å", "energy_meV_per_magnetic_atom": -0.5}, {"order": "parallel spins", "energy_meV_per_magnetic_atom": 0}]}, "structure": {"cell": {"a": 5.423, "b": 5.648, "c": 9.408, "beta": 124.58}, "sites": [["Ca", "4e", 0.2336, 0.0575, 0.7497], ["Rh", "2a", 0, 0, 0], ["Sn", "2d", 0.5, 0, 0.5], ["O", "4e", 0.1412, 0.2006, 0.4458], ["O", "4e", 0.2471, 0.6965, 0.449], ["O", "4e", 0.3461, 0.037, 0.2444]], "relaxed_in": "r²SCAN", "starting_structure": "a calculated one from the Alexandria database"}, "ground_state": {"method": "r²SCAN", "program": "dft", "energy_above_hull_meV_per_atom": 51}, "notes_on_the_results": {"notes": ["By their coarse meshes of k-points, the list's energies can be several meV off.", "Spins are opposed in all of the Rh–Rh pairs at 5.42 Å and in none at 5.49 Å. The spins form alternating (100) layers, 4.5 Å apart.", "This is the lowest state found from nine collinear starts. The list's distances and energies, per Rh, are from rougher runs with fewer k-points, on the structure relaxed from parallel spins. With the full k-points, and relaxed only where that promised a gain, this state lies 6.1 meV per Rh below parallel spins. Relaxing this order promised next to no gain, so its structure is the one to which the parallel start relaxed. The list leaves out further states, from +0.8 up.", "The ground state's band edges weren't searched for again with spin–orbit coupling, so its gap with that may be too wide.", "Without a U, the gap in r²SCAN of a compound with moments on an open d shell can be several times too narrow."]}}